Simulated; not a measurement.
{"formula": "NH4CsBr2", "space_group": "I4_1/amd", "property": "band gap", "method": {"name": "HSE06, without phonons or spin–orbit coupling, but for the values that name the coupling", "program": "dft"}, "notes": ["The change that spin–orbit coupling makes to the gap is from HSE06 made self-consistent with it."], "structure": {"origin_choice": 2, "cell": {"a": 7.062, "c": 14.272}, "sites": [["Cs", "4a", 0, 0.75, 0.125], ["N", "4b", 0, 0.25, 0.375], ["H", "16h", 0, 0.1311, 0.4161], ["Br", "8e", 0, 0.25, 0.1391]], "relaxed_in": "r²SCAN", "starting_structure": "a calculated one from the Alexandria database"}, "values": {"band_gap_eV": 5.19, "gap_type": "direct", "valence_top_at": "Γ", "conduction_bottom_at": "Γ", "least_direct_gap_eV": 5.19, "band_gap_with_spin_orbit_eV": 5.04, "least_direct_gap_with_spin_orbit_eV": 5.04}, "ground_state": {"method": "r²SCAN", "program": "dft", "energy_above_hull_meV_per_atom": 30, "band_gap_eV": 4.56, "magnetic_order": "none"}, "notes_on_the_results": {"on_the_method": {"known_error": "In our tests on ten ionic halides to which it gave 4 to 6 eV, HSE06 was 1.1 to 2.6 eV narrower than the measured band gap."}}, "run_times": {"this_property": ["HSE06 single point with band energies (16 atoms, 16 k-points, bands at 2 k-points): 13 s on 16 vCPUs (Intel Xeon).", "r²SCAN+SOC single point with band energies (16 atoms, 16 k-points, with a search for the band edges over many further k-points): 9 s on 16 vCPUs (Intel Xeon).", "HSE06+SOC single point (16 atoms, 16 k-points): 49 s on 16 vCPUs (Intel Xeon).", "Together these used 19 vCPU-minutes."]}}